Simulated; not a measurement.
{"formula": "CdZn3Se4", "space_group": "P-4m2", "property": "refractive index and optical absorption", "method": {"name": "r²SCAN+rVV10 by independent particles, moved to HSE06's gap, without excitons, local fields, phonons or spin–orbit coupling", "program": "dft", "known_error": "In our tests on 54 crystals with direct gaps over 1.2 eV, it missed the refractive index measured below the gap by 3% on average, while Abbe numbers were about a quarter too high, and absorption near the edge was often only half the measured."}, "notes": ["The onsets share the error of HSE06's gap. In our tests on 150 semiconductors to which it gave 1 to 4 eV, HSE06 missed the measured gap by 0.3 eV on average, and was up to about 1 eV too narrow in ionic ones.", "The remaining notes are on the crystal's structure and ground state.", "The gap in r²SCAN+rVV10 is typically 20 to 30% too narrow, by our tests."], "caution": "Some of these results are doubtful; see the notes after them.", "values": {"refractive_index_at_long_wavelengths": 2.48, "electronic_permittivity": 6.15, "refractive_index_at_589_nm": 2.74, "refractive_index_at_589_nm_by_polarisation": {"across c": 2.75, "along c": 2.72}, "birefringence_at_long_wavelengths": 0.012, "birefringence_at_589_nm": 0.038, "abbe_number": null, "onset_of_direct_absorption_at_1_per_μm_eV": 2.15, "onset_above_band_gap_eV": 0.05, "onset_of_direct_absorption_at_10_per_μm_eV": 3.39, "direct_absorption_at_589_nm_per_μm": 0, "efficiency_of_an_ideal_solar_cell_0.5_μm_thick_by_direct_absorption_percent": 18.8}, "structure": {"cell": {"a": 4.051, "c": 11.604}, "sites": [["Cd", "1a", 0, 0, 0], ["Zn", "1d", 0, 0, 0.5], ["Zn", "2f", 0.5, 0.5, 0.2616], ["Se", "2g", 0, 0.5, 0.1432], ["Se", "2g", 0, 0.5, 0.6192]], "relaxed_in": "r²SCAN+rVV10", "starting_structure": "a calculated one from the Alexandria database"}, "ground_state": {"method": "r²SCAN+rVV10", "program": "dft", "energy_above_hull_meV_per_atom": 10, "magnetic_order": "none"}, "notes_on_the_results": {"notes": ["Every transition is moved up by 0.57 eV, which makes the least direct gap 2.11 eV, as in HSE06. That is also its band gap.", "The transition across r²SCAN+rVV10's least direct gap, at Γ, is allowed: its Kane energy 2|p|²/m is 7.78 eV, as a mean over polarisations (12 across c and 0.00 along c). That is summed over the 2 transitions within about 0.03 eV of the lowest. Another strong transition lies only 0.11 eV higher, and isn't counted.", "Some polarisation reaches 1 per μm at 2.13 eV, and at 2.23 eV all of them do, a spread of 0.10 eV. By axis, it is first reached at 2.13 eV across c and 2.23 eV along c.", "Up to 9 eV, the mean ε₂, smoothed, has a peak of 15 at 6.4 eV.", "The mean index rises by 0.1293 from 656 to 486 nm, for an Abbe number of 13.5, which doesn't count, since the crystal absorbs at or near those wavelengths.", "Sunlight (AM1.5G) offers 12.3 mA/cm² above the band gap of 2.11 eV, of which a film 500 nm thick on a mirror, with no reflection at its front, absorbs 11.3. With only the radiative loss of a perfect absorber with that gap, a film's efficiency would be 18.8%.", "Spin–orbit coupling, which is left out, narrows the least direct gap by 0.14 eV, and may move the onsets by as much. The absorption at 589 nm could then be much stronger."]}, "run_times": {"this_property": ["HSE06 single point (8 atoms, 50 k-points): 9 s on 16 vCPUs (AMD EPYC).", "r²SCAN+rVV10 single point with independent-particle optics, 2 runs (8 atoms, 100 k-points): 18 s (1 k-point for the optics, 15 empty bands) and 2.1 min (36 empty bands) on 4 vCPUs (AMD EPYC).", "Together these used 12 vCPU-minutes."]}}